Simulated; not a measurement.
{"material": "amorphous As₂₆Ge₈Se₆₆", "family": "selector and phase-change alloys", "design": {"base": "Se", "second": "As", "second_percent": 26, "third": "Ge", "third_percent": 8, "fourth": null, "fourth_percent": 0}, "nominal_atomic_percent": {"As": 26.0, "Ge": 8.0, "Se": 66.0}, "method": "One cell of this glass, which learned potentials quenched from the melt and DFT then relaxed. One cell's values scatter about the glass's. The melts were cooled under a load, which was chosen to bring six trial glasses near their measured densities. So fast a quench leaves more disorder than a real glass has, and the composition may really crystallise or unmix. VASP then calculated the cells in r²SCAN+rVV10 at one k-point, without spin. A cell counts as relaxed if no force is over 0.15 eV/Å. A learned potential proposes how the ions follow a strain or a field, and directions in which it slides are pinned. That can leave one cell's modulus a fifth too high. The moduli are Voigt's averages, an upper bound. Neighbours are counted within 0.4 Å of the sum of their covalent radii but not across four-membered rings, and their means are over the atoms. The mean bond length averages each kind of bond's median. The formation energy is from the elements' crystals and molecules, whose runs had their own cutoff and k-meshes, with no correction. The electrons' responses are plain r²SCAN's. The spectrum is of independent electrons on a finer mesh, with the empty bands raised by HSE06's shift. Tauc's line is fitted where α is 100,000 to 400,000 per cm. The index is at 1550 nm, from that spectrum alone. The index leaves out the defects' absorption, below the Tauc gap or under 0.25 eV in r²SCAN. A nearly gapless cell's index can be a fifth from the others'.", "check_against_measurements": {"summary": "Against measurements on chalcogenide films and glasses, this method's mean error, and its root-mean-square error in a change, were: density 3% low and 4% (32 cases, and 1 with no value); Young's modulus 14% low and 20% (32 cases); index 7% high and 11% (18 cases); dielectric constant κ 4% high and 24% (8 cases, and 2 with no value); Tauc gap 22% low and 29% (27 cases). Over amorphous materials of all sorts, they were 1% high and 2% for 50 bond lengths, and 1% high and 13% for 53 coordination numbers. Between like materials the Tauc gap did no better than predicting no change. There were too few cases to judge dielectric constant κ. No formation energy or thermal conductivity was compared.", "properties": {"density": {"bar": "met", "least_change_taken_as_resolved": "10%"}, "Young's modulus": {"bar": "missed, with an error in a change of 20%, against a bar of 13% and 44% for predicting no change", "least_change_taken_as_resolved": "22%"}, "refractive index": {"bar": "missed, with an error in a change of 11%, against a bar of 3.5% and 22% for predicting no change", "least_change_taken_as_resolved": "13%"}, "mean bond length": {"bar": "missed, with an error in a change of 2.7% among films, against a bar of 2% and 22% for predicting no change", "least_change_taken_as_resolved": "4%"}, "mean coordination number": {"bar": "missed, with an error in a change of 13% (15% among films), against a bar of 10% and 69% for predicting no change", "least_change_taken_as_resolved": "17%"}}, "failed": {"Tauc gap, between like materials": "an error in a change of 29%, against a bar of 9% and 24% for predicting no change"}}, "atoms_in_the_cell": {"As": 26, "Ge": 8, "Se": 66}, "density_g_per_cm3": 4.387, "youngs_modulus_gpa": 16.464, "mean_coordination": 2.42, "mean_bond_length_angstrom": 2.411, "formation_energy_ev_per_atom": -0.064, "bulk_modulus_gpa": 12.938, "shear_modulus_gpa": 6.392, "failures": [], "structure_from_the_learned_potential": {"cubic_cell_side_angstrom": 14.365, "positions_angstrom": {"As": [[10.874, 1.806, 5.101], [14.168, 12.843, 13.324], [8.901, 3.276, 0.291], [12.531, 12.979, 4.174], [4.168, 8.076, 0.424], [8.832, 4.251, 9.364], [10.878, 11.429, 7.288], [2.872, 7.308, 8.003], [12.357, 4.749, 1.193], [5.383, 4.958, 3.714], [8.347, 4.456, 4.865], [1.619, 5.65, 4.894], [12.334, 7.121, 3.906], [10.187, 9.781, 13.208], [3.254, 14.075, 10.989], [10.503, 7.637, 8.915], [10.624, 4.021, 7.612], [4.59, 13.645, 7.335], [11.824, 0.615, 12.123], [14.155, 3.353, 8.226], [1.054, 13.514, 2.885], [1.103, 2.368, 4.915], [5.176, 1.338, 13.509], [3.613, 10.82, 9.39], [4.832, 4.298, 1.367], [6.363, 7.124, 9.494]], "Ge": [[6.69, 10.708, 2.331], [8.492, 7.184, 11.88], [8.56, 0.412, 13.214], [9.065, 13.977, 7.092], [4.386, 12.58, 3.921], [2.855, 6.173, 11.092], [0.901, 4.131, 13.489], [2.021, 8.992, 11.977]], "Se": [[10.199, 3.527, 3.543], [11.334, 10.938, 9.594], [13.151, 10.717, 12.576], [5.355, 10.309, 0.445], [6.334, 9.5, 4.33], [3.131, 4.583, 12.803], [9.529, 1.026, 0.938], [4.64, 10.772, 5.455], [3.157, 14.351, 13.371], [3.873, 0.167, 5.161], [0.383, 13.014, 5.168], [2.762, 11.962, 2.287], [13.606, 13.688, 11.133], [3.831, 7.404, 2.61], [1.371, 2.703, 0.98], [2.878, 3.7, 5.841], [4.561, 7.188, 6.297], [5.223, 1.913, 1.508], [9.929, 13.409, 11.847], [8.879, 0.442, 4.885], [6.899, 5.53, 11.889], [13.843, 3.272, 11.776], [1.574, 10.954, 10.707], [11.984, 2.641, 9.034], [6.515, 2.955, 4.568], [8.753, 8.075, 14.057], [14.002, 4.293, 4.629], [13.57, 12.147, 2.117], [10.952, 4.186, 13.683], [11.402, 13.79, 7.566], [7.924, 5.97, 7.992], [9.057, 10.435, 2.261], [12.311, 0.895, 3.381], [6.484, 13.692, 13.513], [0.156, 1.385, 6.899], [13.354, 9.491, 5.818], [7.751, 0.63, 8.814], [7.349, 2.806, 8.056], [9.508, 11.609, 0.28], [0.227, 7.657, 3.038], [3.469, 5.2, 9.055], [11.164, 6.778, 1.829], [12.532, 8.981, 9.186], [11.817, 6.11, 7.573], [4.998, 12.426, 10.527], [8.163, 2.624, 12.421], [12.319, 9.255, 14.233], [3.808, 1.42, 8.187], [12.516, 14.251, 14.321], [7.724, 8.904, 10.385], [0.736, 9.627, 4.281], [8.468, 11.699, 7.209], [0.937, 2.401, 10.146], [13.96, 5.983, 14.232], [11.522, 9.35, 4.334], [6.425, 13.015, 2.871], [1.95, 9.123, 14.335], [4.675, 1.564, 10.362], [7.522, 6.011, 3.224], [2.646, 12.221, 7.649], [0.844, 6.693, 6.945], [0.718, 7.194, 11.063], [5.972, 8.613, 7.524], [4.194, 8.122, 11.458], [2.458, 4.567, 1.969], [10.615, 6.432, 10.996]]}}, "structure_relaxed_by_dft": {"cubic_cell_side_angstrom": 14.31, "positions_angstrom": {"As": [[10.764, 1.833, 4.991], [14.166, 12.874, 13.368], [8.865, 3.263, 0.266], [12.366, 12.894, 4.023], [4.118, 8.136, 0.492], [8.867, 4.244, 9.261], [10.764, 11.21, 7.312], [2.851, 7.347, 8.053], [12.346, 4.694, 1.227], [5.239, 5.075, 3.678], [8.346, 4.632, 4.707], [1.598, 5.671, 4.965], [12.218, 7.013, 3.943], [10.204, 9.706, 13.143], [3.26, 13.969, 10.991], [10.588, 7.632, 8.99], [10.642, 4.05, 7.509], [4.563, 13.622, 7.293], [11.837, 0.643, 11.965], [14.128, 3.257, 8.104], [1.097, 13.399, 2.996], [1.187, 2.323, 4.85], [5.137, 1.286, 13.57], [3.545, 10.765, 9.307], [4.623, 4.125, 1.396], [6.383, 7.073, 9.49]], "Ge": [[6.701, 10.745, 2.173], [8.477, 7.206, 11.867], [8.551, 0.379, 13.104], [9.077, 13.892, 6.986], [4.437, 12.554, 3.866], [2.916, 6.156, 11.096], [0.858, 4.121, 13.374], [1.979, 8.992, 11.933]], "Se": [[10.041, 3.459, 3.348], [11.197, 10.91, 9.654], [13.154, 10.729, 12.618], [5.298, 10.381, 0.345], [6.307, 9.437, 4.128], [3.136, 4.528, 12.782], [9.433, 1.002, 0.919], [4.732, 10.683, 5.365], [3.159, 14.194, 13.376], [3.846, 0.172, 5.12], [0.191, 12.732, 5.179], [2.75, 11.8, 2.37], [13.646, 13.652, 11.098], [3.636, 7.593, 2.695], [1.191, 2.565, 0.856], [2.937, 3.651, 5.82], [4.478, 7.38, 6.285], [5.19, 1.796, 1.655], [9.937, 13.315, 11.767], [8.766, 0.466, 4.818], [6.805, 5.58, 11.686], [13.786, 3.362, 11.578], [1.502, 10.927, 10.634], [11.929, 2.536, 8.878], [6.412, 3.231, 4.765], [8.685, 8.067, 14.052], [13.986, 4.246, 4.635], [13.605, 12.149, 1.997], [10.948, 4.105, 13.646], [11.442, 13.565, 7.225], [7.91, 5.985, 7.926], [9.064, 10.469, 2.219], [12.316, 0.912, 3.355], [6.484, 13.601, 13.391], [0.234, 1.284, 6.802], [13.156, 9.382, 5.918], [7.939, 0.601, 8.81], [7.389, 2.743, 8.04], [9.566, 11.605, 0.213], [0.24, 7.55, 3.198], [3.641, 5.245, 9.037], [11.116, 6.723, 1.823], [12.553, 9.019, 9.361], [11.914, 6.093, 7.679], [4.977, 12.284, 10.5], [8.136, 2.588, 12.328], [12.317, 9.202, 14.227], [3.816, 1.471, 8.218], [12.473, 0.02, 14.218], [7.709, 8.907, 10.365], [0.576, 9.605, 4.357], [8.371, 11.655, 7.262], [1.008, 2.411, 10.05], [13.91, 5.969, 14.196], [11.357, 9.207, 4.377], [6.454, 13.031, 2.794], [1.9, 9.137, 14.299], [4.732, 1.49, 10.367], [7.374, 6.04, 2.993], [2.617, 12.212, 7.572], [0.838, 6.686, 7.029], [0.75, 7.129, 11.0], [5.909, 8.721, 7.549], [4.181, 8.161, 11.481], [2.287, 4.211, 2.107], [10.616, 6.437, 11.094]]}}, "run_times": ["melt and quench on a learned NEP in LAMMPS, and an anneal on PET-MAD-S 1.6, 6 runs (100 atoms): 990 to 1,140 s each on 4 vCPUs (AMD EPYC).", "r²SCAN+rVV10 relaxation in VASP, 6 runs (100 atoms): 394 to 1,514 s each on 16 vCPUs (AMD EPYC, Intel Xeon).", "r²SCAN response to a field in VASP, 4 runs (100 atoms): 1,797 to 3,168 s each on 16 vCPUs (AMD EPYC).", "r²SCAN+rVV10 force constants in VASP, 4 runs (100 atoms): 465 to 967 s each on 16 vCPUs (AMD EPYC, Intel Xeon).", "r²SCAN+rVV10 elastic constants in VASP, 6 runs (100 atoms): 748 to 1,531 s each on 16 vCPUs (AMD EPYC, Intel Xeon).", "HSE06 levels in VASP, 4 runs (100 atoms): 149 to 504 s each on 16 vCPUs (AMD EPYC, Intel Xeon).", "r²SCAN optical spectrum in VASP, 4 runs (100 atoms): 494 to 640 s each on 16 vCPUs (AMD EPYC)."]}